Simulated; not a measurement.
{"formula": "KNaCmNbO5", "space_group": "P4/nmm", "property": "electric field gradients and quadrupole couplings", "method": {"name": "r²SCAN", "program": "dft", "known_error": "In our tests on 74 crystals, none a known magnet or with a U, 83 quadrupole couplings lay typically 10% from the measured ones, but small ones can be far off, and in four salts with nearly degenerate d orbitals Fe's Mössbauer splittings were mostly 1.6 to 3 times too large."}, "notes": ["The gradients are for atoms at rest. Vzz is the tensor's principal value of largest size. A coupling is the size of eQVzz/h, for the isotope's tabulated quadrupole moment Q (Stone, IAEA, INDC(NDS)-0833, 2021). A site's number counts its element's sites in the structure's order.", "Spin–orbit coupling is left out, which can move the gradients at and beside Cm. In our tests it moved some heavy elements' by next to nothing, and Bi's in Bi₂Se₃ by over half.", "The gradients are those of the magnetic state, whose order, uneven filling of the orbitals or slight distortion can give a site a gradient or an asymmetry that the structure's symmetry forbids. Where it makes a site's atoms differ, the largest is given. An NQR line leaves out the hyperfine field of that order, which would split it.", "The remaining notes are on the crystal's structure and ground state.", "Nearly all the compounds of Cm from which the hull is built are copies of like elements' compounds, so a missing competing phase is likelier than usual.", "The gap in r²SCAN is typically 20 to 30% too narrow, by our tests.", "With spin–orbit coupling a gap in r²SCAN is usually too narrow, so it needn't be nearer the real one than the gap without.", "r²SCAN can choose the wrong magnetic order, or give one to a crystal that really has none."], "structure": {"origin_choice": 2, "cell": {"a": 5.719, "c": 8.229}, "sites": [["K", "2a", 0.75, 0.25, 0], ["Na", "2c", 0.25, 0.25, 0.2421], ["Cm", "2b", 0.75, 0.25, 0.5], ["Nb", "2c", 0.25, 0.25, 0.743], ["O", "2c", 0.25, 0.25, 0.9664], ["O", "8j", 0.0194, 0.0194, 0.6715]], "relaxed_in": "r²SCAN", "starting_structure": "a guess, made by putting other elements into another crystal's structure, with its cell estimated from like compounds, by learned potentials and a fit to DFT's volumes"}, "values": {"sites": {"K": {"Vzz_1e21_V_per_m2": 1.88, "asymmetry": 0.0, "isotope": "39K", "quadrupole_coupling_size_MHz": 2.74, "highest_NQR_line_MHz": 1.37}, "Na": {"Vzz_1e21_V_per_m2": 0.74, "asymmetry": 0.0, "Vzz_axis": "along c (towards a neighbouring O)", "isotope": "23Na", "quadrupole_coupling_size_MHz": 1.86, "highest_NQR_line_MHz": 0.93}, "Cm": {"Vzz_1e21_V_per_m2": null}, "Nb": {"Vzz_1e21_V_per_m2": 9.55, "asymmetry": 0.0, "isotope": "93Nb", "quadrupole_coupling_size_MHz": 73.9, "highest_NQR_line_MHz": 12.3}, "O1": {"Vzz_1e21_V_per_m2": 0.12, "asymmetry": 0.0, "isotope": "17O", "quadrupole_coupling_size_MHz": 0.074, "highest_NQR_line_MHz": 0.022}, "O2": {"Vzz_1e21_V_per_m2": 1.72, "asymmetry": 0.4, "isotope": "17O", "quadrupole_coupling_size_MHz": 1.07, "highest_NQR_line_MHz": 0.311}}}, "ground_state": {"method": "r²SCAN", "program": "dft", "energy_above_hull_meV_per_atom": 0, "magnetic_order": "antiferromagnetic"}, "notes_on_the_results": {"notes": ["In 10²¹ V/m², Vzz comes out as +5.47 (asymmetry 0.00) at Cm. That isn't given as a value, since the f shell may be partly filled, and this calculation can't be relied on for which of its orbitals are filled."]}, "run_times": {"this_property": ["r²SCAN single point with electric field gradients (18 atoms, 150 k-points, spin-polarised): 53 s on 4 vCPUs (AMD EPYC)."]}}